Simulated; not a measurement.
{"formula": "ScMnAl", "space_group": "Imma", "property": "vacancy", "of": {"defect": "Sc vacancy", "charge": 0}, "method": {"name": "r²SCAN supercell, relaxed in a fixed cell", "program": "dft", "known_error": "In 25 pure metals the vacancy's energy was 0.3 eV from the measured one on average and up to 1.1 eV off; no alloy or metallic compound was checked, and of magnetic compounds only two oxides, whose O vacancies were 0.3 and 0.9 eV too high."}, "notes": ["It is in an antiferromagnetic supercell of 48 atoms that repeats every 10.5 Å.", "In the compound the chemical potential of Sc is at most its element's, and wherever it is lower, the vacancy costs less by as much.", "The remaining notes are on the crystal's structure and ground state.", "r²SCAN can give a metal moments that are too large, or that the real one lacks, and can choose the wrong order.", "r²SCAN's large moments on Mn made several metals' volumes over 5% too large in our tests."], "caution": "The crystal's structure or ground state is in some doubt; see the notes after the results.", "values": {"formation_energy_with_its_atom_put_in_its_element_eV": 3.07, "the_same_with_no_atom_moved_eV": 3.17, "element_as": "hcp Sc (space group P6_3/mmc, ferromagnetic in r²SCAN, unlike the real metal; the moments lower that metal by about 40 meV per Sc atom)", "change_of_net_moment_muB": 0.0}, "structure": {"cell": {"a": 5.238, "b": 5.385, "c": 7.494}, "sites": [["Sc", "4e", 0, 0.25, 0.6229], ["Mn", "4c", 0.25, 0.25, 0.25], ["Al", "4a", 0, 0, 0]], "relaxed_in": "r²SCAN", "starting_structure": "a calculated one from the Alexandria database"}, "ground_state": {"method": "r²SCAN", "program": "dft", "energy_above_hull_meV_per_atom": 12, "magnetic_order": "antiferromagnetic"}, "notes_on_the_results": {"notes": ["Relaxing moves the nearest atoms: 6 Al by 0.05 Å outwards; 6 Mn by 0.03 Å outwards; 4 Sc by 0.06 Å inwards on average.", "A learned potential (PET-OMat) gave DFT its first guess, and found no other low minimum by pushing the atoms around this vacancy.", "The remaining notes are on the crystal's structure and ground state.", "The crystal lies 12 meV per atom above another structure of this formula, one from our own calculations in space group P4_122.", "Against the structure on which the magnetic orders were first compared, the lowest one's relaxation strains the crystal by up to 3.7%."]}, "run_times": {"this_property": ["The learned potential PET-OMat, relaxations of a supercell with a vacancy (47 atoms, 1 defect position): 32 s on 16 vCPUs (AMD EPYC).", "r²SCAN relaxation in a fixed cell, 2 runs (3×3×3 k-mesh, spin-polarised): 61 s (48 atoms, 4 steps) and 84 s (47 atoms, 5 steps) on 16 vCPUs (AMD EPYC).", "r²SCAN single point, 3 runs (spin-polarised): from 16 s (6 atoms, 1,536 k-points) to 2.2 min (47 atoms, 192 k-points) on 16 vCPUs (AMD EPYC), summing to 3.0 min.", "r²SCAN single point (6 atoms, 6×6×6 k-mesh, spin-polarised): 16 s on 4 vCPUs (Intel Xeon).", "Together these used 96 vCPU-minutes.", "Its runs, timed or not, include those on the perfect crystal, but not any shared ones behind its element's energy."]}}